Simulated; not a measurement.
{"formula": "K3Y3HfSe8", "space_group": "R-3m", "property": "band gap", "method": {"name": "HSE06, without phonons or spin–orbit coupling, but for the values that name the coupling", "program": "dft", "known_error": "In our tests on 150 semiconductors to which it gave 1 to 4 eV, HSE06 missed the measured gap by 0.3 eV on average, and was up to about 1 eV too narrow in ionic ones."}, "notes": ["The change that spin–orbit coupling makes to the gap is from HSE06 made self-consistent with it.", "In our tests on 16 gaps under 4 eV, HSE06 with the coupling was 0.2 eV narrower than measured on average, and it can be 1 eV narrower in an ionic crystal."], "values": {"band_gap_eV": 2.35, "gap_type": "direct", "valence_top_at": "Γ", "conduction_bottom_at": "Γ", "least_direct_gap_eV": 2.35, "band_gap_with_spin_orbit_eV": 2.18, "least_direct_gap_with_spin_orbit_eV": 2.18}, "structure": {"cell": {"a": 8.162, "c": 23.056}, "sites": [["K", "9d", 0.5, 0, 0.5], ["Y", "9e", 0.5, 0, 0], ["Hf", "3a", 0, 0, 0], ["Se", "6c", 0, 0, 0.264], ["Se", "18h", 0.1582, 0.8418, 0.0665]], "relaxed_in": "r²SCAN+rVV10", "starting_structure": "a calculated one from the Alexandria database"}, "ground_state": {"method": "r²SCAN+rVV10", "program": "dft", "energy_above_hull_meV_per_atom": 12, "band_gap_eV": 1.88, "band_gap_with_spin_orbit_eV": 1.72, "magnetic_order": "none"}, "run_times": {"this_property": ["HSE06 single point with band energies (15 atoms, 25 k-points, bands at 2 k-points): 47 s on 16 vCPUs (Intel Xeon).", "HSE06 single point (15 atoms, 2×2×2 k-mesh): 17 s on 16 vCPUs (Intel Xeon).", "HSE06+SOC single point (15 atoms, 2×2×2 k-mesh): 1.7 min on 16 vCPUs (Intel Xeon).", "Together these used 45 vCPU-minutes."]}}